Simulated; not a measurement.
{"formula": "KGe3TaO9", "space_group": "P-6c2", "property": "surface energy and band edges", "of": {"face": "(1 0 -1 2)", "terminations": ["O, with 2 O at 0.40 Å beneath it as cut", "O, with Ge at 0.33 Å beneath it as cut"]}, "method": {"name": "r²SCAN on a slab", "program": "dft"}, "notes": ["The cut breaks 7.2 K–O (2.93 to 3.56 Å), 3.6 Ge–O (1.73 Å) and 1.8 Ta–O (1.97 Å) bonds per nm², for the two new faces together.", "The slab's two sides differ, so its energy and stress are their means, and any pair of numbers is in the order of the terminations.", "The slab is bare and stoichiometric. A learned potential (PET-OMat) chose its cut.", "The values leave out spin–orbit coupling.", "The remaining notes are on the crystal's structure and ground state.", "In a wide-gap oxide of Ti, V, Nb, Ta, Mo or W, the gap in r²SCAN is typically 0 to 15% below the measured edge of absorption, by our tests."], "caution": "Some of these results are doubtful; see the notes after them.", "values": {"mean_surface_energy_J_per_m2": null, "ionisation_energy_eV": null, "electron_affinity_eV": null}, "structure": {"cell": {"a": 6.99, "c": 10.215}, "sites": [["K", "2a", 0, 0, 0], ["Ge", "6k", 0.4485, 0.0429, 0.25], ["Ta", "2c", "1/3", "2/3", 0], ["O", "6k", 0.4013, 0.2676, 0.25], ["O", "12l", 0.1066, 0.429, 0.1099]], "relaxed_in": "r²SCAN", "starting_structure": "a measured one from the Crystallography Open Database", "slab": {"atoms": 140, "thickness_A": 19.5, "surface_cell": {"a": 6.99, "b": 15.84, "gamma": 90.0}}}, "ground_state": {"method": "r²SCAN", "program": "dft", "energy_above_hull_meV_per_atom": 12, "magnetic_order": "none"}, "notes_on_the_results": {"notes": ["As cut, the slab has an electric field inside, from a polar cut or from charge that passes between its sides, and it wasn't relaxed. Another termination of this face needn't have one. Such a field tilts a slab's levels, and makes its energy depend on its thickness. So its figures are unreliable, and none is given as a value."], "on_the_method": {"known_error": "None applies, since it gives no value."}}, "run_times": {"this_property": ["The learned potential PET-OMat, first guess at the structure, which DFT may not use (28 atoms): 14 s on 4 vCPUs (AMD EPYC).", "The learned potential PET-OMat, screening and relaxations of candidate slabs, 8 runs: from 8 s (at most 128 atoms) to 18 min (at most 128 atoms, 9 faces) on 16 vCPUs, summing to 57 min.", "r²SCAN single point, 31 runs: from 15 s (56 atoms, 18 k-points) to 17 min (224 atoms, 18 k-points, cell with vacuum) on 16 vCPUs (AMD EPYC), summing to 2.6 h.", "r²SCAN single point, 3 runs (28 atoms): from 32 s (28 k-points) to 48 s (42 k-points) on 4 vCPUs (AMD EPYC), summing to 1.9 min.", "r²SCAN relaxation in a fixed cell, 3 runs (cell with vacuum): from 6.2 min (140 atoms, 2 k-points, 26 steps) to 21 min (224 atoms, 8 k-points, 14 steps) on 16 vCPUs, summing to 35 min.", "r²SCAN single point with band energies (224 atoms, 18 k-points, bands at 10 k-points, cell with vacuum): 11 min on 32 vCPUs (AMD EPYC).", "r²SCAN single point with band energies (28 atoms, 18 k-points, bands at 1 k-point): 15 s on 4 vCPUs (AMD EPYC).", "HSE06 single point with band energies (28 atoms, 18 k-points, bands at 1 k-point): 38 s on 16 vCPUs (AMD EPYC).", "Together these used 72 vCPU-hours.", "These runs were for 9 cuts of its faces together."]}}